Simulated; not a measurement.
{"material": "amorphous SiO₂/largely crystalline HfO₂ with an oxide layer of 75% Ce and 25% Ta", "family": "dipole layers between amorphous silica and largely crystalline hafnia", "design": {"dopant": "Ce", "codopant": "Ta", "share": 25}, "added_cations_1e14_per_cm2": {"Ce": 5.44, "Ta": 1.81}, "method": "Learned potentials made this structure. NEP89 quenched the two films, and PET-MAD relaxed them, and then, with every mass set to 25 u, melted the middle of the stack at 5000 K, held it at 3200 K for 4.5 ps, cooled it to 1400 K in 9 ps and then to 100 K, and relaxed it. r²SCAN at 500 eV (PAW, Γ point, dipole correction) then relaxed it for up to 12 steps, towards 0.12 eV/Å. Atoms tagged 0 stayed where the potentials put them, and those tagged 2 moved as one body. The undoped stacks' and crystalline oxides' values were calculated beforehand in the DFT code, with the same PAW files. A threshold shift is the vacuum step of a blank, which is the same stack with a layer of HfO₂, less this stack's.", "check_against_measurements": "This method missed its check: for six elements, differences between mean shifts were 0.32 V off, where 0.25 was allowed and predicting no change gives 0.44. That supports a large change's direction, and not its size. The other quantities are unchecked. No measured shift was compared for Ce.", "limits": "There is no silicon channel, gate metal or fixed charge, and the layer was put at the interface by hand. The potentials have no explicit long-range electrostatics. PET-MAD's energies favour large dipoles more than r²SCAN's do, so it probably exaggerates differences between layers. The slab's free faces can set its gap. The melt's height is fixed by an assumed volume for each oxide, which the added thickness mostly repeats.", "note": "This is one small glass. Its step scatters from glass to glass by 0.6 to 1.2 V, depending on the layer, so only the mean of many is a prediction. A state's shares are as the DFT code divides it among the atoms, and another division would give other shares.", "zero_of_the_shifts": "The blank only adds HfO₂ to HfO₂, which should shift nothing, yet its vacuum step lies 0.26 ± 0.05 V from that of the stack with no layer, for an unknown cause. So the zero of these shifts is unsure by about that much, and those from the blank were mostly more negative than the measured ones.", "threshold_shift_of_all_cells_V": {"mean": -0.373, "standard_error": 0.055, "cells": 120, "mean_from_the_stack_with_no_layer": -0.098}, "r2SCAN": {"vacuum_step_hafnia_less_silica_eV": -0.889, "slab_gap_eV": 0.759, "highest_filled_state_shares": {"Si": 0.0, "O": 0.95, "Hf": 0.05, "Ta": 0.0, "Ce": 0.0}, "lowest_empty_state_shares": {"Si": 0.0, "O": 0.03, "Hf": 0.0, "Ta": 0.0, "Ce": 0.97}, "threshold_shift_V": -1.044, "largest_force_left_eV_per_angstrom": 0.3, "dopants": {"Ce": {"effective_coordination_number": 4.98, "oxygen_bond_angstrom": 2.236, "share_of_its_oxygens_on_Si": 0.45, "share_of_its_oxygens_on_Hf": 0.59}, "Ta": {"effective_coordination_number": 4.65, "oxygen_bond_angstrom": 1.933, "share_of_its_oxygens_on_Si": 0.0, "share_of_its_oxygens_on_Hf": 0.8}}, "Si_O_Si_bridges": 41, "oxygens_on_one_Si": 14, "O_O_bonds": 0}, "structure_from_the_learned_potentials": {"cell_angstrom": [10.5, 10.5, 29.0], "elements": "Si O O O O Si Si O O O Si O Si O O Si Si O Si Si O O O O O O O Si O O Si O O O O O O O Si O Si Si O O Si O Si O O O O Si O O O O Si O O O Si O O Si O O Si O O Si Si Si O Hf Hf O O O O O O O O Hf O Hf O O O O O Hf O Hf O Hf O O O O O Hf Hf O O Hf Hf O O O O O Hf Hf O O O O Hf Hf O O O O Hf Hf O O O O Hf Hf O O Hf Hf O Hf Hf O O O Hf O O O O O Ta Ce O O Ta Ce O O O Ce O O O Ce Ce O O O O Ce O", "tags": "0000010110110111001010101011001011000011011001010110110111100001101001002212221211111122212121211221211122121112221111221221121112222221122122111111111111111111111111111", "positions_angstrom": [[2.89, 8.423, 5.591], [7.888, 6.806, 5.94], [8.286, 2.009, 6.918], [9.665, 8.575, 5.443], [4.387, 8.602, 5.016], [8.844, 4.576, 12.399], [6.776, 9.222, 8.473], [4.252, 3.607, 9.53], [1.937, 6.754, 12.056], [8.072, 8.752, 7.609], [7.416, 6.903, 13.214], [0.215, 6.065, 10.113], [1.938, 3.24, 6.658], [7.041, 0.024, 9.338], [6.463, 0.026, 15.394], [9.504, 5.129, 9.593], [1.843, 8.073, 8.132], [3.144, 2.26, 6.179], [5.168, 0.449, 16.349], [1.388, 6.0, 6.133], [6.037, 2.155, 10.407], [4.971, 0.527, 5.426], [7.212, 8.204, 14.182], [1.742, 9.541, 5.234], [8.457, 5.042, 10.85], [8.966, 5.626, 8.128], [8.942, 7.242, 16.08], [2.508, 9.998, 14.919], [0.643, 9.047, 7.591], [0.4, 2.81, 6.354], [9.971, 2.021, 9.843], [2.182, 4.626, 5.895], [10.329, 3.953, 12.392], [6.668, 0.206, 12.011], [7.006, 9.18, 5.181], [5.868, 2.868, 5.87], [1.496, 6.551, 7.665], [10.315, 5.756, 5.836], [1.072, 2.98, 11.976], [6.242, 8.041, 9.424], [8.16, 8.385, 6.015], [7.129, 0.935, 10.664], [2.086, 8.822, 15.916], [10.125, 0.452, 5.964], [8.85, 5.644, 6.504], [8.582, 1.596, 10.54], [0.329, 9.528, 6.053], [2.09, 3.698, 10.943], [4.987, 1.571, 7.93], [3.764, 4.603, 13.245], [1.908, 8.095, 9.731], [9.874, 1.693, 6.935], [9.947, 3.583, 9.396], [8.307, 2.096, 16.615], [2.157, 7.042, 5.156], [5.565, 5.83, 10.717], [6.003, 7.368, 10.864], [2.802, 5.722, 9.706], [7.404, 7.543, 11.706], [5.635, 9.435, 7.346], [4.702, 1.822, 6.337], [6.578, 3.609, 8.232], [3.113, 8.473, 7.208], [1.698, 6.645, 10.486], [3.07, 9.252, 13.571], [1.97, 3.516, 8.243], [2.724, 4.131, 9.55], [10.328, 1.296, 8.42], [8.047, 4.34, 6.04], [5.463, 2.71, 8.99], [7.188, 3.207, 6.762], [5.518, 9.542, 5.733], [3.727, 2.219, 22.156], [0.227, 0.748, 23.55], [4.044, 5.536, 19.888], [7.223, 2.218, 22.161], [5.472, 4.706, 23.926], [5.478, 7.147, 23.977], [10.313, 3.681, 15.554], [5.479, 9.955, 23.922], [1.697, 0.497, 19.486], [2.304, 2.977, 16.73], [8.902, 8.732, 20.391], [8.866, 2.249, 18.604], [1.911, 2.614, 13.281], [0.382, 5.102, 19.802], [0.224, 4.746, 21.969], [0.221, 7.47, 22.164], [0.232, 9.997, 21.965], [5.401, 2.074, 16.488], [1.98, 9.952, 23.92], [7.934, 9.003, 16.021], [3.724, 4.747, 21.971], [5.418, 2.736, 18.543], [0.225, 2.221, 22.163], [1.248, 4.741, 16.373], [1.982, 8.688, 20.378], [3.725, 7.467, 22.167], [8.973, 4.706, 23.925], [7.517, 9.25, 17.892], [7.229, 7.466, 22.158], [7.211, 2.306, 14.785], [0.366, 7.905, 16.474], [2.104, 5.973, 19.91], [1.979, 1.894, 23.973], [3.728, 0.748, 23.548], [10.182, 1.475, 15.629], [8.971, 7.15, 23.984], [9.182, 0.646, 19.737], [5.501, 3.717, 20.34], [8.841, 3.497, 20.356], [3.731, 9.992, 21.966], [7.225, 6.0, 23.553], [8.973, 3.336, 22.452], [4.436, 4.61, 18.136], [4.796, 10.065, 17.595], [4.001, 7.168, 18.382], [3.777, 1.756, 18.893], [7.224, 0.75, 23.552], [8.975, 8.586, 22.449], [7.156, 4.209, 15.343], [1.973, 4.702, 23.925], [8.979, 9.959, 23.917], [8.929, 5.988, 19.604], [1.759, 2.269, 18.611], [1.974, 8.583, 22.449], [1.739, 3.426, 20.259], [0.242, 8.693, 18.196], [6.106, 5.968, 13.373], [5.473, 1.899, 23.979], [5.474, 3.338, 22.451], [5.478, 8.584, 22.45], [1.969, 7.145, 23.979], [7.226, 9.996, 21.968], [0.22, 5.998, 23.555], [7.39, 9.952, 19.723], [0.077, 1.401, 17.645], [1.976, 3.336, 22.449], [3.722, 5.998, 23.556], [6.872, 1.408, 19.048], [8.973, 1.899, 23.978], [7.226, 4.744, 21.97], [0.176, 9.687, 19.83], [7.654, 3.551, 12.839], [5.541, 9.145, 20.28], [3.346, 5.193, 15.805], [0.53, 1.754, 11.035], [5.96, 6.253, 20.054], [4.656, 6.33, 16.862], [3.64, 9.772, 19.498], [4.913, 8.196, 11.787], [0.471, 6.099, 17.591], [7.389, 5.045, 19.99], [5.371, 9.566, 13.317], [5.345, 2.4, 13.738], [6.501, 6.306, 16.976], [9.706, 9.763, 15.802], [5.548, 4.256, 12.162], [1.452, 0.7, 14.944], [4.518, 7.525, 15.379], [7.326, 3.998, 18.344], [3.464, 2.876, 14.721], [8.392, 5.154, 16.562], [3.933, 0.355, 15.246], [0.078, 3.75, 18.316], [1.161, 6.374, 15.078], [8.844, 1.467, 14.169], [2.984, 6.757, 13.93], [8.737, 5.929, 13.35]]}, "structure_after_r2SCAN": {"cell_angstrom": [10.5, 10.5, 29.0], "elements": "Si O O O O Si Si O O O Si O Si O O Si Si O Si Si O O O O O O O Si O O Si O O O O O O O Si O Si Si O O Si O Si O O O O Si O O O O Si O O O Si O O Si O O Si O O Si Si Si O Hf Hf O O O O O O O O Hf O Hf O O O O O Hf O Hf O Hf O O O O O Hf Hf O O Hf Hf O O O O O Hf Hf O O O O Hf Hf O O O O Hf Hf O O O O Hf Hf O O Hf Hf O Hf Hf O O O Hf O O O O O Ta Ce O O Ta Ce O O O Ce O O O Ce Ce O O O O Ce O", "tags": "0000010110110111001010101011001011000011011001010110110111100001101001002212221211111122212121211221211122121112221111221221121112222221122122111111111111111111111111111", "positions_angstrom": [[2.89, 8.423, 5.591], [7.888, 6.806, 5.94], [8.286, 2.009, 6.918], [9.665, 8.575, 5.443], [4.387, 8.602, 5.016], [8.958, 4.539, 12.34], [6.776, 9.222, 8.473], [4.287, 3.62, 9.5], [1.986, 6.772, 12.034], [8.072, 8.752, 7.609], [7.598, 6.894, 13.118], [0.229, 6.092, 10.113], [1.938, 3.24, 6.658], [7.064, 0.018, 9.339], [6.797, 0.022, 15.275], [9.546, 5.137, 9.57], [1.843, 8.073, 8.132], [3.144, 2.26, 6.179], [5.513, 0.472, 16.238], [1.388, 6.0, 6.133], [6.058, 2.137, 10.399], [4.971, 0.527, 5.426], [7.55, 8.178, 14.102], [1.742, 9.541, 5.234], [8.501, 5.034, 10.834], [8.966, 5.626, 8.128], [9.415, 7.32, 16.166], [2.816, 10.076, 14.707], [0.643, 9.047, 7.591], [0.4, 2.81, 6.354], [10.007, 2.034, 9.832], [2.182, 4.626, 5.895], [10.446, 3.964, 12.328], [6.802, 0.199, 12.016], [7.006, 9.18, 5.181], [5.868, 2.868, 5.87], [1.496, 6.551, 7.665], [10.315, 5.756, 5.836], [1.15, 2.937, 11.949], [6.244, 8.033, 9.406], [8.16, 8.385, 6.015], [7.177, 0.937, 10.651], [2.345, 8.725, 15.426], [10.125, 0.452, 5.964], [8.85, 5.644, 6.504], [8.603, 1.644, 10.513], [0.329, 9.528, 6.053], [2.185, 3.642, 10.937], [4.987, 1.571, 7.93], [3.905, 4.561, 13.264], [1.932, 8.102, 9.726], [9.874, 1.693, 6.935], [10.006, 3.597, 9.388], [8.623, 2.095, 16.505], [2.157, 7.042, 5.156], [5.689, 5.764, 10.643], [6.082, 7.307, 10.822], [2.811, 5.711, 9.699], [7.518, 7.526, 11.615], [5.635, 9.435, 7.346], [4.702, 1.822, 6.337], [6.578, 3.609, 8.232], [3.113, 8.473, 7.208], [1.721, 6.654, 10.469], [3.341, 9.559, 13.264], [1.97, 3.516, 8.243], [2.756, 4.12, 9.533], [10.328, 1.296, 8.42], [8.047, 4.34, 6.04], [5.476, 2.699, 8.984], [7.188, 3.207, 6.762], [5.518, 9.542, 5.733], [4.334, 2.462, 22.024], [0.834, 0.992, 23.417], [4.688, 5.724, 19.741], [7.83, 2.462, 22.029], [6.079, 4.949, 23.794], [6.085, 7.391, 23.845], [10.464, 3.948, 15.643], [6.086, 10.199, 23.79], [2.204, 0.879, 19.547], [2.73, 3.179, 16.565], [9.507, 8.989, 20.235], [9.345, 2.486, 18.467], [1.953, 2.582, 13.272], [1.095, 5.44, 19.725], [0.831, 4.99, 21.837], [0.828, 7.713, 22.032], [0.839, 10.241, 21.833], [5.73, 2.08, 16.345], [2.587, 10.196, 23.788], [8.207, 8.925, 16.01], [4.331, 4.991, 21.839], [5.977, 2.975, 18.341], [0.832, 2.465, 22.031], [1.566, 4.905, 16.405], [2.541, 8.983, 20.239], [4.332, 7.711, 22.034], [9.58, 4.95, 23.793], [7.948, 9.402, 17.842], [7.836, 7.709, 22.026], [7.457, 2.243, 14.671], [0.778, 8.039, 16.491], [2.798, 6.308, 19.914], [2.586, 2.138, 23.841], [4.335, 0.992, 23.416], [10.406, 1.391, 15.588], [9.578, 7.394, 23.852], [9.695, 0.911, 19.615], [6.045, 3.939, 20.148], [9.356, 3.687, 20.201], [4.338, 10.236, 21.834], [7.832, 6.243, 23.421], [9.58, 3.58, 22.319], [5.058, 4.851, 17.882], [5.192, 10.102, 17.495], [4.544, 7.371, 18.17], [4.321, 2.007, 18.705], [7.831, 0.994, 23.42], [9.582, 8.829, 22.317], [7.178, 4.125, 15.302], [2.58, 4.946, 23.793], [9.586, 10.202, 23.785], [9.599, 6.254, 19.662], [2.297, 2.531, 18.532], [2.582, 8.827, 22.317], [2.433, 3.759, 20.119], [1.005, 9.216, 17.959], [6.309, 5.945, 13.301], [6.08, 2.143, 23.847], [6.081, 3.582, 22.319], [6.085, 8.828, 22.318], [2.576, 7.388, 23.847], [7.833, 10.239, 21.836], [0.827, 6.242, 23.422], [7.94, 10.192, 19.644], [0.539, 1.695, 17.544], [2.583, 3.58, 22.317], [4.329, 6.241, 23.424], [7.365, 1.629, 18.918], [9.58, 2.142, 23.846], [7.833, 4.987, 21.838], [0.73, 9.993, 19.71], [7.799, 3.516, 12.809], [6.109, 9.386, 20.18], [3.582, 5.52, 15.756], [0.575, 1.731, 11.009], [6.58, 6.471, 19.857], [5.066, 6.548, 16.642], [4.187, 10.098, 19.478], [5.0, 8.065, 11.797], [1.217, 6.426, 17.665], [8.055, 5.289, 19.852], [5.587, 9.424, 13.312], [5.529, 2.387, 13.62], [6.934, 6.72, 16.524], [9.921, 9.874, 15.736], [5.678, 4.227, 12.12], [1.813, 0.775, 15.004], [4.83, 7.752, 15.065], [7.947, 4.295, 18.145], [3.654, 2.81, 14.601], [8.642, 5.23, 16.062], [4.271, 0.298, 15.155], [0.759, 4.052, 18.246], [1.29, 6.384, 15.002], [9.184, 1.598, 14.041], [3.08, 6.809, 13.876], [8.896, 5.886, 13.33]]}, "run_times": ["melt and quench of 2 cells with the learned potential PET-MAD, 64 runs (169 atoms): 2,068 to 5,326 s each on 4 vCPUs (AMD EPYC, Intel Xeon).", "r²SCAN relaxation, 127 runs (169 atoms): 461 to 5,617 s each on 16 vCPUs (AMD EPYC, Intel Xeon).", "HSE06 single point, 4 runs (169 atoms): 771 to 1,297 s each on 16 vCPUs (AMD EPYC, Intel Xeon)."]}